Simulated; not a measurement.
{"material": "amorphous Ge₄₆Te₅₄", "family": "selector and phase-change alloys", "design": {"base": "Te", "second": "Ge", "second_percent": 46, "third": null, "third_percent": 0, "fourth": null, "fourth_percent": 0}, "nominal_atomic_percent": {"Ge": 46.0, "Te": 54.0}, "method": "One cell of this glass, which learned potentials quenched from the melt and DFT then relaxed. One cell's values scatter about the glass's. The melts were cooled under a load, which was chosen to bring six trial glasses near their measured densities. So fast a quench leaves more disorder than a real glass has, and the composition may really crystallise or unmix. The cells were relaxed in r²SCAN+rVV10 at one k-point, without spin, first by VASP and then more tightly by our DFT code, which moved this cell's atoms by up to 0.24 Å. The density, the neighbours, the spectrum and HSE06's levels are our DFT code's, of the cells as it left them. The moduli, the formation energy and any dielectric constant are VASP's, of the cells as VASP had left them. A cell counts as relaxed if no force is over 0.15 eV/Å. A learned potential proposes how the ions follow a strain or a field, and directions in which it slides are pinned. That can leave one cell's modulus a fifth too high. The moduli are Voigt's averages, an upper bound. Neighbours are counted within 0.4 Å of the sum of their covalent radii but not across four-membered rings, and their means are over the atoms. The mean bond length averages each kind of bond's median. The formation energy is from the elements' crystals and molecules, whose runs had their own cutoff and k-meshes, with no correction. The electrons' responses are plain r²SCAN's. The spectrum is our DFT code's, of independent electrons on a 2×2×2 mesh, with the empty bands raised by HSE06's shift. Tauc's line is fitted where α is 100,000 to 400,000 per cm. The index is at 1550 nm, from that spectrum alone. The index leaves out the defects' absorption, below the Tauc gap or under 0.25 eV in r²SCAN. A nearly gapless cell's index can be a fifth from the others'. In plain r²SCAN this cell's gap is 0.41 eV at Γ, but 0.21 eV on the spectrum's mesh, so a gap at Γ overstates its band gap.", "check_against_measurements": {"summary": "Against measurements on chalcogenide films and glasses, this method's mean error, and its root-mean-square error in a change, were: density 3% low and 4% (32 cases, and 1 with no value); Young's modulus 14% low and 20% (32 cases); index 7% high and 11% (18 cases); dielectric constant κ 4% high and 24% (8 cases, and 2 with no value); Tauc gap 22% low and 29% (27 cases). Over amorphous materials of all sorts, they were 1% high and 2% for 50 bond lengths, and 1% high and 13% for 53 coordination numbers. Between like materials the Tauc gap did no better than predicting no change. There were too few cases to judge dielectric constant κ. No formation energy or thermal conductivity was compared. The check didn't have our DFT code's relaxation, spectra and levels, so the errors with those are untested.", "properties": {"density": {"bar": "met", "least_change_taken_as_resolved": "10%"}, "Young's modulus": {"bar": "missed, with an error in a change of 20%, against a bar of 13% and 44% for predicting no change", "least_change_taken_as_resolved": "22%"}, "refractive index": {"bar": "missed, with an error in a change of 11%, against a bar of 3.5% and 22% for predicting no change", "least_change_taken_as_resolved": "13%"}, "mean bond length": {"bar": "missed, with an error in a change of 2.7% among films, against a bar of 2% and 22% for predicting no change", "least_change_taken_as_resolved": "4%"}, "mean coordination number": {"bar": "missed, with an error in a change of 13% (15% among films), against a bar of 10% and 69% for predicting no change", "least_change_taken_as_resolved": "17%"}}, "failed": {"Tauc gap, between like materials": "an error in a change of 29%, against a bar of 9% and 24% for predicting no change"}}, "atoms_in_the_cell": {"Ge": 46, "Te": 54}, "density_g_per_cm3": 5.582, "youngs_modulus_gpa": null, "mean_coordination": 2.96, "mean_bond_length_angstrom": 2.729, "formation_energy_ev_per_atom": 0.066, "refractive_index": 4.82, "bulk_modulus_gpa": null, "shear_modulus_gpa": null, "hse06_gap_between_levels_at_gamma_ev": 0.595, "failures": ["It gave no response to a field. As VASP had left it, its gap in r²SCAN is under 0.25 eV, which is too narrow for a finite field."], "structure_from_the_learned_potential": {"cubic_cell_side_angstrom": 14.488, "positions_angstrom": {"Ge": [[8.003, 0.949, 4.861], [10.702, 5.396, 10.403], [8.542, 14.296, 8.435], [7.179, 3.67, 11.632], [6.947, 6.446, 9.122], [4.631, 7.229, 13.184], [5.131, 0.138, 7.092], [11.226, 0.215, 9.151], [3.721, 5.588, 3.414], [12.786, 4.176, 4.589], [5.415, 4.657, 5.128], [12.719, 11.904, 11.552], [3.062, 11.386, 8.235], [1.774, 9.693, 11.737], [0.132, 6.429, 2.575], [8.981, 10.601, 14.359], [5.231, 11.34, 0.248], [3.069, 6.165, 10.009], [10.199, 8.629, 0.776], [8.797, 0.844, 13.882], [9.613, 3.569, 2.708], [0.695, 4.925, 10.179], [10.652, 7.998, 8.304], [6.812, 7.762, 2.051], [4.486, 1.321, 3.768], [13.727, 6.63, 7.3], [4.256, 9.686, 2.241], [0.037, 13.74, 12.167], [12.875, 8.383, 3.56], [14.069, 9.097, 8.098], [1.882, 1.152, 11.889], [0.225, 6.728, 0.013], [5.138, 7.89, 5.884], [1.704, 10.303, 5.08], [14.133, 12.619, 7.14], [12.501, 9.406, 11.778], [11.717, 0.636, 5.326], [0.647, 3.133, 5.264], [12.396, 1.499, 1.259], [5.624, 12.504, 10.366], [1.119, 11.25, 0.211], [5.424, 2.017, 10.522], [10.88, 2.259, 12.822], [3.322, 2.882, 0.38], [9.154, 11.302, 10.528], [0.073, 4.895, 12.709]], "Te": [[3.623, 4.935, 12.27], [3.983, 8.652, 10.578], [4.363, 1.151, 12.917], [3.411, 2.137, 5.992], [5.134, 5.843, 1.157], [1.433, 5.333, 6.613], [7.428, 6.329, 11.692], [1.84, 2.587, 9.666], [2.887, 0.622, 1.889], [2.325, 7.834, 3.458], [6.843, 10.002, 13.039], [7.259, 6.678, 4.551], [5.867, 13.724, 4.48], [9.794, 0.946, 2.016], [10.491, 2.99, 5.389], [2.229, 8.374, 14.121], [7.359, 0.079, 11.028], [13.307, 0.836, 7.436], [12.247, 4.309, 2.011], [7.464, 3.144, 14.176], [14.25, 7.824, 10.723], [12.78, 4.557, 8.76], [6.39, 3.02, 3.208], [9.572, 2.914, 10.516], [12.758, 8.756, 14.387], [2.368, 11.633, 2.521], [10.354, 9.375, 3.231], [6.525, 8.91, 8.197], [10.057, 8.705, 11.012], [2.19, 8.8, 7.398], [11.495, 11.979, 9.149], [11.902, 4.826, 13.005], [9.867, 13.368, 5.727], [1.63, 4.054, 2.8], [3.686, 14.165, 9.461], [9.126, 5.742, 7.899], [13.542, 0.487, 3.503], [3.223, 11.958, 13.057], [8.823, 6.472, 0.585], [14.043, 13.569, 0.241], [0.722, 2.619, 13.931], [2.128, 12.857, 6.094], [8.401, 11.943, 2.015], [11.873, 6.587, 5.36], [0.667, 11.803, 9.516], [5.134, 10.303, 4.74], [13.432, 10.377, 5.296], [7.206, 1.927, 7.39], [6.64, 13.644, 0.67], [8.998, 9.681, 7.133], [12.797, 1.166, 11.255], [4.892, 5.084, 8.358], [6.647, 12.386, 7.822], [10.298, 12.334, 12.834]]}}, "structure_relaxed_by_dft": {"cubic_cell_side_angstrom": 14.492, "positions_angstrom": {"Ge": [[8.119, 1.063, 4.94], [10.766, 5.386, 10.5], [8.204, 14.286, 8.714], [7.235, 3.589, 11.511], [6.868, 6.373, 9.071], [4.636, 7.253, 13.309], [5.159, 0.241, 7.082], [10.721, 14.412, 8.39], [3.846, 5.506, 3.347], [12.929, 4.419, 4.493], [5.531, 4.551, 5.068], [12.619, 11.911, 11.436], [2.97, 11.371, 8.233], [1.689, 9.766, 12.018], [0.233, 6.327, 2.795], [9.053, 10.608, 14.344], [5.328, 11.373, 0.457], [2.954, 6.165, 10.116], [10.255, 8.571, 0.687], [8.93, 0.978, 13.997], [9.659, 3.718, 2.758], [0.703, 4.835, 10.344], [10.588, 7.945, 8.435], [7.033, 7.652, 1.985], [4.572, 1.214, 3.721], [13.768, 6.588, 7.331], [4.323, 9.598, 2.282], [14.295, 13.83, 12.08], [12.84, 8.543, 3.501], [13.877, 9.023, 8.165], [1.996, 0.821, 11.692], [0.294, 6.681, 0.216], [5.24, 7.756, 5.668], [1.261, 10.709, 5.044], [14.103, 12.872, 7.3], [12.405, 9.433, 11.83], [12.045, 0.887, 5.306], [0.649, 3.018, 5.231], [12.465, 1.672, 1.18], [5.407, 12.408, 10.548], [1.002, 11.18, 0.24], [5.335, 1.968, 10.455], [11.041, 2.364, 12.949], [3.297, 2.754, 0.333], [9.022, 11.201, 10.539], [0.32, 4.86, 12.886]], "Te": [[3.52, 4.981, 12.38], [3.644, 8.69, 10.418], [4.355, 1.087, 12.869], [3.39, 2.17, 5.849], [5.267, 5.811, 1.084], [1.411, 5.305, 6.589], [7.374, 6.277, 11.628], [1.818, 2.564, 9.682], [2.982, 0.472, 1.831], [2.472, 7.705, 3.592], [6.824, 10.045, 13.137], [7.433, 6.497, 4.473], [6.02, 13.713, 4.639], [9.902, 1.085, 2.076], [10.626, 3.129, 5.399], [2.293, 8.348, 14.3], [7.209, 14.486, 11.159], [13.687, 1.144, 7.349], [12.236, 4.432, 1.935], [7.328, 3.129, 14.097], [14.178, 7.923, 10.692], [12.869, 4.558, 8.843], [6.462, 2.931, 3.116], [9.688, 2.867, 10.609], [12.81, 8.84, 14.429], [2.357, 11.497, 2.643], [10.213, 9.16, 3.217], [6.436, 8.795, 7.999], [9.95, 8.648, 11.139], [1.979, 9.015, 7.079], [11.321, 11.81, 9.077], [12.103, 4.914, 12.958], [10.231, 13.521, 5.827], [1.74, 4.036, 2.673], [3.493, 14.113, 9.609], [9.129, 5.696, 7.919], [13.749, 0.666, 3.371], [3.268, 11.905, 13.268], [8.96, 6.349, 0.438], [13.892, 13.436, 0.162], [0.735, 2.417, 13.874], [2.09, 12.972, 6.1], [8.491, 11.892, 2.051], [11.903, 6.767, 5.427], [0.723, 12.042, 9.674], [5.448, 10.21, 4.639], [13.146, 10.82, 4.874], [7.291, 2.011, 7.479], [6.788, 13.686, 0.731], [8.969, 9.645, 7.207], [12.59, 1.118, 11.147], [4.666, 5.109, 8.376], [6.544, 12.345, 8.021], [10.24, 12.41, 12.742]]}}, "structure_as_vasp_had_left_it": {"cubic_cell_side_angstrom": 14.501, "positions_angstrom": {"Ge": [[8.13, 1.066, 4.932], [10.754, 5.4, 10.473], [8.223, 14.32, 8.735], [7.221, 3.623, 11.514], [6.865, 6.408, 9.065], [4.66, 7.274, 13.275], [5.162, 0.228, 7.066], [10.752, 14.423, 8.393], [3.821, 5.537, 3.389], [12.935, 4.404, 4.496], [5.517, 4.541, 5.088], [12.633, 11.918, 11.441], [3.025, 11.327, 8.307], [1.729, 9.775, 12.018], [0.185, 6.346, 2.776], [9.055, 10.614, 14.342], [5.307, 11.39, 0.437], [2.982, 6.186, 10.146], [10.261, 8.574, 0.688], [8.909, 0.998, 14.003], [9.659, 3.73, 2.787], [0.691, 4.887, 10.36], [10.598, 7.965, 8.417], [7.068, 7.663, 2.007], [4.581, 1.193, 3.711], [13.749, 6.586, 7.332], [4.206, 9.645, 2.257], [14.286, 13.866, 12.056], [12.843, 8.531, 3.524], [13.942, 9.027, 8.191], [1.987, 0.844, 11.686], [0.297, 6.712, 0.205], [5.231, 7.761, 5.659], [1.389, 10.531, 5.097], [14.165, 12.829, 7.279], [12.436, 9.435, 11.849], [12.061, 0.856, 5.294], [0.644, 2.996, 5.204], [12.468, 1.663, 1.17], [5.375, 12.444, 10.537], [0.99, 11.203, 0.154], [5.329, 1.989, 10.449], [11.033, 2.384, 12.952], [3.276, 2.735, 0.36], [9.038, 11.213, 10.526], [0.292, 4.87, 12.91]], "Te": [[3.545, 4.972, 12.4], [3.778, 8.667, 10.551], [4.352, 1.095, 12.869], [3.372, 2.139, 5.835], [5.225, 5.882, 1.132], [1.387, 5.296, 6.569], [7.374, 6.318, 11.628], [1.82, 2.611, 9.693], [2.972, 0.435, 1.831], [2.407, 7.736, 3.625], [6.819, 10.068, 13.126], [7.437, 6.487, 4.493], [6.048, 13.706, 4.623], [9.895, 1.097, 2.081], [10.65, 3.106, 5.422], [2.315, 8.365, 14.315], [7.203, 0.013, 11.174], [13.728, 1.1, 7.325], [12.235, 4.422, 1.932], [7.304, 3.164, 14.105], [14.212, 7.902, 10.728], [12.864, 4.541, 8.837], [6.445, 2.942, 3.11], [9.674, 2.878, 10.607], [12.833, 8.866, 14.459], [2.252, 11.528, 2.589], [10.226, 9.199, 3.215], [6.428, 8.827, 7.978], [9.977, 8.66, 11.148], [2.057, 8.924, 7.281], [11.358, 11.817, 9.069], [12.097, 4.946, 12.96], [10.235, 13.516, 5.821], [1.743, 4.052, 2.66], [3.485, 14.185, 9.58], [9.124, 5.718, 7.912], [13.767, 0.642, 3.353], [3.282, 11.941, 13.206], [8.971, 6.337, 0.436], [13.887, 13.458, 0.132], [0.71, 2.418, 13.89], [2.179, 12.861, 6.123], [8.494, 11.91, 2.04], [11.877, 6.745, 5.42], [0.749, 12.039, 9.691], [5.382, 10.223, 4.617], [13.245, 10.695, 5.055], [7.289, 2.017, 7.484], [6.781, 13.705, 0.72], [8.978, 9.674, 7.201], [12.56, 1.133, 11.124], [4.668, 5.132, 8.373], [6.575, 12.371, 8.029], [10.246, 12.427, 12.745]]}}, "notes_on_the_results": {"why_null": "Values of youngs_modulus_gpa, bulk_modulus_gpa and shear_modulus_gpa that aren't known to be sound are left out."}, "run_times": ["melt and quench on a learned NEP in LAMMPS, and an anneal on PET-MAD-S 1.6, 6 runs (100 atoms): 828 to 1,325 s each on 4 vCPUs (AMD EPYC).", "r²SCAN+rVV10 relaxation in our DFT code, 5 runs (100 atoms): 108 to 351 s each on 8 vCPUs (Intel Xeon).", "r²SCAN optical spectrum and HSE06 levels in our DFT code, 5 runs (100 atoms): 114 to 968 s each on 16 vCPUs (AMD EPYC, Intel Xeon)."]}